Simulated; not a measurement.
{"formula": "Nb2VSn", "space_group": "Ama2", "property": "relaxed structure and formation energy", "method": {"name": "r²SCAN", "program": "dft", "known_error": "On magnetic metals in our tests, it missed measured formation enthalpies by 0.08 eV per atom and volumes by 2% on average. Its competing phases and elements may have used any of our builds. Put on one zero, their energies agreed within 0.13 meV per atom in nine of ten, but about one magnetic run in fifty ended in another state."}, "notes": ["A learned potential took the relaxation's first steps, and DFT finished it. No distortion of lower symmetry was looked for, except any that an order of spins or orbitals brings, so the crystal may be unstable against one.", "The values with spin–orbit coupling rest on a further run, with no atom moved and the spins started along c. All the others leave it out.", "The hull is built from a list of measured and predicted phases of these elements, in the same method. Most of those were relaxed by a learned potential and then loosely by DFT, which in a few left the potential's cell as it was.", "In our tests the cohesive energies of 22 transition metals missed by 0.4 eV per atom on average, and a compound carries its elements' errors in proportion.", "The states at the Fermi level are averaged over about 0.1 eV.", "A label such as Nb1 counts that element's sites, in the structure's order.", "The formation energy is relative to bcc Nb, bcc V and grey Sn.", "Our list of phases has no other structure of this formula, so none was compared.", "r²SCAN puts grey tin, the reference for Sn, about 0.1 eV per atom too far below white tin, the metal (against the real difference in Mehl et al., arXiv:2010.07168). So a metal's formation energy can be about 0.1 eV too high for each Sn atom, as our fit to measured intermetallics also finds, with a wide scatter. That changes its energy above the hull only where elemental Sn is a competing phase.", "r²SCAN can give a metal moments that are too large, or that the real one lacks, and can choose the wrong order."], "caution": "Some of these results are doubtful; see the notes after them.", "values": {"formation_energy_eV_per_atom": -0.166, "energy_above_hull_meV_per_atom": 33, "cohesive_energy_eV_per_atom": 5.37, "band_gap_eV": 0.0, "states_at_fermi_level_per_eV_per_atom": 0.93, "unenhanced_sommerfeld_coefficient_mJ_per_K2_per_mol_of_atoms": 2.2, "density_g_per_cm3": 8.31, "volume_Å3_per_atom": 17.75, "magnetic_order": "antiferromagnetic", "kind_of_order_is_decided_in_this_method": false, "net_moment_μB_per_formula_unit": 0.0, "formation_energy_with_spin_orbit_eV_per_atom": -0.167, "band_gap_with_spin_orbit_eV": 0.0, "states_at_fermi_level_with_spin_orbit_per_eV_per_atom": 0.94, "dimensions_of_bonding": 3, "is_polar": true, "nearest_neighbours_Å": {"Nb–V": 2.58, "Nb–Nb": 2.6, "V–Sn": 2.89}, "neighbours": {"Nb1": "6 Nb (2 at 2.60, 2 at 3.15 and 2 at 3.24 Å, the nearest two 180° apart), 4 Sn (2 at 2.91 and 2 at 2.93 Å) and 4 V (2 at 3.15 and 2 at 3.28 Å)", "Nb2": "4 V (1 at 2.58, 1 at 2.65 and 2 at 3.17 Å), 4 Sn (1 at 2.92 and 3 at 2.94 Å) and 6 Nb (2 at 3.14, 2 at 3.15 and 2 at 3.24 Å)", "V": "8 Nb (2 at 2.58 to 2.65 and 6 at 3.15 to 3.28 Å), 4 Sn (3 at 2.89 and 1 at 2.92 Å) and 2 V at 3.21 Å", "Sn": "4 V (3 at 2.89 and 1 at 2.92 Å) and 8 Nb at 2.91 to 2.94 Å [icosahedron]"}, "lowest_mixture_of_other_formulas": [{"formula": "Nb3Sn", "space_group": "Pm-3n", "share_of_atoms": 0.667, "formation_energy_eV_per_atom": -0.226, "structure_is_from": "the Materials Project"}, {"formula": "V3Sn", "space_group": "Pm-3n", "share_of_atoms": 0.333, "formation_energy_eV_per_atom": -0.147, "structure_is_from": "the Materials Project"}], "energy_above_that_mixture_meV_per_atom": 33}, "structure": {"cell": {"a": 5.193, "b": 7.377, "c": 7.412}, "sites": [["Nb", "4a", 0, 0, 0], ["Nb", "4b", 0.25, 0.1195, 0.3686], ["V", "4b", 0.25, 0.3718, 0.1145], ["Sn", "4b", 0.25, 0.2416, 0.7431]], "relaxed_in": "r²SCAN", "before_relaxation": {"source": "a calculated one from the Open Quantum Materials Database", "space_group": "Ama2", "cell": {"a": 5.237, "b": 7.322, "c": 7.388}, "sites": [["Nb", "4a", 0, 0, 0], ["Nb", "4b", 0.25, 0.1225, 0.3688], ["V", "4b", 0.25, 0.3697, 0.1149], ["Sn", "4b", 0.25, 0.2398, 0.7435]]}}, "notes_on_the_results": {"notes": ["The magnetic order is undecided, since the lowest states are too close to rank with confidence.", "In its magnetic order, a distortion shifts atoms by up to 0.02 Å, which is averaged out in the structure that is given."]}, "run_times": {"relaxation_and_ground_state": ["The learned potential PET-OMat, first guess at the structure, which DFT may not use (8 atoms): 13 s on 4 vCPUs (AMD EPYC).", "r²SCAN single point, 7 runs (8 atoms): from 13 s (240 k-points, light settings) to 34 s (240 k-points, spin-polarised, light settings) on 4 vCPUs (AMD EPYC), summing to 2.7 min.", "r²SCAN single point, 13 runs (spin-polarised): from 16 s (16 atoms, 120 k-points, light settings) to 1.9 min (32 atoms, 192 k-points) on 16 vCPUs, summing to 7.6 min.", "r²SCAN relaxation, 3 runs (spin-polarised): from 27 s (8 atoms, 250 k-points, 7 steps) to 1.8 min (32 atoms, 4×4×4 k-mesh, 6 steps) on 16 vCPUs (AMD EPYC), summing to 3.6 min.", "r²SCAN single point with band energies (32 atoms, 192 k-points, bands at 95 k-points, spin-polarised): 3.4 min on 16 vCPUs (AMD EPYC).", "r²SCAN single point with density of states (32 atoms, 32 k-points, 256-point k-mesh for the density of states, spin-polarised): 83 s on 16 vCPUs (Intel Xeon).", "r²SCAN+SOC single point with density of states (32 atoms, 32 k-points, 256-point k-mesh for the density of states): 5.4 min on 16 vCPUs (AMD EPYC).", "Together these used 5.9 vCPU-hours."]}}